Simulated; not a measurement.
{"series": "Competing phases: rutile TiO₂ with 4 In for Ti and 4 M for Ti in 8 formula units, in the lowest arrangement found, stress-free", "what_changes": "M", "about": "These values are gathered from the members' own records, and the series may have further members that aren't given here. A pair of members is compared in the methods that have both. The methods disagree on it if two put it in opposite orders, each by more than any stated margin, and it's otherwise too close to tell if one is within that margin. Signs are counted likewise. A percentage is null where the mean size is within the margin. Agreement between methods doesn't show that they're right.", "quantities": [{"quantity": "the anatase phase's energy over the rutile one's, in meV per formula unit", "methods_and_checks": ["DFT in VASP at 0 K, in small ordered cells, from structures that the learned potential PET-MAD proposed. Each functional has its own relaxations, but for HSE06, which is on the r²SCAN+rVV10 structures. Of the checks against measurements that bear on such cells, r²SCAN+rVV10 passed none and missed 1, as the members' records say. A doped cell is one arrangement in one shape of cell, either of which can decide the sign of a change. Every method here puts undoped anatase, brookite and α-PbO₂-type TiO₂ below rutile, though all three are measured to lie above it."], "members": [{"member": "Sb", "note": "As the cell repeats, its added In and Sb atoms form an endless network of sites under 4.7 Å apart.", "r²SCAN+rVV10": 277.8, "PBEsol": 190.8, "LDA": 237.2, "HSE06": 156.4}, {"member": "Ta", "note": "As the cell repeats, its added In and Ta atoms form an endless network of sites under 4.7 Å apart.", "r²SCAN+rVV10": 84.7, "PBEsol": -2.0, "LDA": 35.3, "HSE06": -35.4}], "agreement": {"margin": 1.5, "all methods": {"on_each_member's_sign": {"agree": 1, "disagree": 1}, "on_each_pair's_order": {"agree": 1, "disagree": 0}}, "PBEsol against r²SCAN+rVV10": {"on_each_member's_sign": {"agree": 1, "disagree": 1}, "on_each_pair's_order": {"agree": 1, "disagree": 0}, "mean_difference": -86.8, "mean_absolute_difference_as_percent_of_the_mean_size": 47.9, "mean_absolute_difference_in_changes_between_members_as_percent_of_their_mean_size": 0.2}, "LDA against r²SCAN+rVV10": {"on_each_member's_sign": {"agree": 2, "disagree": 0}, "on_each_pair's_order": {"agree": 1, "disagree": 0}, "mean_difference": -45.0, "mean_absolute_difference_as_percent_of_the_mean_size": 24.8, "mean_absolute_difference_in_changes_between_members_as_percent_of_their_mean_size": 4.6}, "HSE06 against r²SCAN+rVV10": {"on_each_member's_sign": {"agree": 1, "disagree": 1}, "on_each_pair's_order": {"agree": 1, "disagree": 0}, "mean_difference": -121.0, "mean_absolute_difference_as_percent_of_the_mean_size": 66.6, "mean_absolute_difference_in_changes_between_members_as_percent_of_their_mean_size": 0.7}}}, {"quantity": "the α-PbO₂-type phase's energy over the rutile one's, in meV per formula unit", "methods_and_checks": ["DFT in VASP at 0 K, in small ordered cells, from structures that the learned potential PET-MAD proposed. Each functional has its own relaxations, but for HSE06, which is on the r²SCAN+rVV10 structures. Of the checks against measurements that bear on such cells, r²SCAN+rVV10 passed none and missed 1, as the members' records say. A doped cell is one arrangement in one shape of cell, either of which can decide the sign of a change. Every method here puts undoped anatase, brookite and α-PbO₂-type TiO₂ below rutile, though all three are measured to lie above it."], "members": [{"member": "Sb", "note": "As the cell repeats, its added In and Sb atoms form an endless network of sites under 4.7 Å apart.", "r²SCAN+rVV10": -19.2, "PBEsol": -16.4, "LDA": -15.6, "HSE06": -8.2}, {"member": "Ta", "note": "As the cell repeats, its added In and Ta atoms form an endless network of sites under 4.7 Å apart.", "r²SCAN+rVV10": -138.4, "PBEsol": -130.5, "LDA": -138.9, "HSE06": -131.0}], "agreement": {"margin": 1.5, "all methods": {"on_each_member's_sign": {"agree": 2, "disagree": 0}, "on_each_pair's_order": {"agree": 1, "disagree": 0}}, "PBEsol against r²SCAN+rVV10": {"on_each_member's_sign": {"agree": 2, "disagree": 0}, "on_each_pair's_order": {"agree": 1, "disagree": 0}, "mean_difference": 5.35, "mean_absolute_difference_as_percent_of_the_mean_size": 6.8, "mean_absolute_difference_in_changes_between_members_as_percent_of_their_mean_size": 4.3}, "LDA against r²SCAN+rVV10": {"on_each_member's_sign": {"agree": 2, "disagree": 0}, "on_each_pair's_order": {"agree": 1, "disagree": 0}, "mean_difference": 1.55, "mean_absolute_difference_as_percent_of_the_mean_size": 2.6, "mean_absolute_difference_in_changes_between_members_as_percent_of_their_mean_size": 3.4}, "HSE06 against r²SCAN+rVV10": {"on_each_member's_sign": {"agree": 2, "disagree": 0}, "on_each_pair's_order": {"agree": 1, "disagree": 0}, "mean_difference": 9.2, "mean_absolute_difference_as_percent_of_the_mean_size": 11.7, "mean_absolute_difference_in_changes_between_members_as_percent_of_their_mean_size": 3.0}}}]}